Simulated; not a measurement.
{"formula": "TlTaS4", "space_group": "C2/c", "property": "effective masses", "method": {"name": "r²SCAN+rVV10 without spin–orbit coupling or phonons, as the bare bands' conductivity masses, averaged over each edge's carriers at 300 K", "program": "The DFT code and BoltzTraP2 26.3.1", "known_error": "In our tests against HSE06 with spin–orbit coupling, r²SCAN's mean masses were 8% off for the electrons of 12 semiconductors and 13% off for the holes of nine, which were mostly too light."}, "notes": ["A carrier's mass is the harmonic mean over directions.", "The distance to the next band is the least at one k-point, among the states within 0.1 eV of the edge.", "Spin–orbit coupling on its heavy atoms can change the masses markedly.", "Coordinates of k are in the reciprocal axes of the conventional cell.", "The remaining notes are on the crystal's structure and ground state.", "The gap in r²SCAN+rVV10 is typically 20 to 30% too narrow, by our tests."], "caution": "Some of these results are doubtful; see the notes after them.", "values": {"electron_mass_mₑ": 1.4, "electron_masses_by_direction_mₑ": {"along c": 0.74, "along b": 1.8, "along a": 3.7}, "electron_density_of_states_mass_mₑ": 2.1, "effective_density_of_conduction_states_at_300_K_per_cm3": 7.6e+19, "conduction_bottom_at": "near k = (0.14, 0.03, −0.01)", "distance_to_the_next_conduction_band_eV": 0.36, "hole_mass_mₑ": 1.2, "hole_masses_by_direction_mₑ": {"at 3° from the normal to the ab plane": 0.91, "at 3° from a": 1.1, "along b": 1.8}, "hole_density_of_states_mass_mₑ": 2.8, "effective_density_of_valence_states_at_300_K_per_cm3": 1.2e+20, "valence_top_at": "near k = (0.56, 0, 0.08)", "distance_to_the_next_valence_band_eV": 0.05}, "structure": {"cell": {"a": 7.819, "b": 11.897, "c": 6.526, "beta": 92.32}, "sites": [["Tl", "4e", 0, 0.1353, 0.25], ["Ta", "4e", 0, 0.5605, 0.25], ["S", "8f", 0.1091, 0.2568, 0.665], ["S", "8f", 0.2056, 0.474, 0.03]], "relaxed_in": "r²SCAN+rVV10", "starting_structure": "a calculated one from the Alexandria database"}, "ground_state": {"method": "r²SCAN+rVV10", "program": "dft", "energy_above_hull_meV_per_atom": 66, "magnetic_order": "none"}, "notes_on_the_results": {"notes": ["HSE06 puts the valence top near k = (0.14, 0, 0), so the holes' masses may differ from these."]}, "run_times": {"this_property": ["r²SCAN+rVV10 single point with band energies, 6 runs (12 atoms, 36 k-points): from 9 s (bands at 63 k-points) to 21 s (bands at 320 k-points) on 16 vCPUs, summing to 88 s.", "r²SCAN+rVV10 single point with band energies (12 atoms, 36 k-points, bands at 2 k-points): 13 s on 4 vCPUs (Intel Xeon).", "BoltzTraP2, band interpolation and Boltzmann transport (12 atoms, 5 bands, 739 irreducible k-points): 27 s on 4 vCPUs (AMD EPYC).", "Together these used 26 vCPU-minutes."]}}